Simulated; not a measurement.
{"formula": "In2SiF6", "space_group": "P-3m1", "property": "Bader charges", "method": {"name": "r²SCAN, with Bader's analysis of the density", "program": "our DFT code", "known_error": "In our tests on over 100 crystals, our DFT code's and VASP's mean charges of an element differed by 0.01 e in the median, and by about 0.3 e at most, in perchlorates, where our DFT code's match a calculation with all the electrons."}, "notes": ["A Bader charge is not an oxidation state: in a salt it's usually smaller, and in an alloy it also counts how the atoms share the space.", "Our own script averages the atoms' charges, and gives any maximum of the density on a bond between two like atoms of a non-metal or metalloid to those atoms.", "The remaining notes are on the crystal's structure and ground state.", "The gap of a halide in r²SCAN is typically 25 to 35% too narrow, by our tests."], "caution": "The crystal's structure or ground state is in some doubt; see the notes after the results.", "values": {"mean_charges_e": {"In": 0.96, "Si": 3.41, "F": -0.89}, "mean_basin_volumes_Å3": {"In": 26.4, "Si": 2.3, "F": 14.0}}, "structure": {"cell": {"a": 5.684, "c": 4.976}, "sites": [["In", "2d", "1/3", "2/3", 0.2963], ["Si", "1a", 0, 0, 0], ["F", "6i", 0.1419, 0.8581, 0.8057]], "relaxed_in": "r²SCAN", "starting_structure": "a calculated one from the Alexandria database"}, "ground_state": {"method": "r²SCAN", "program": "our DFT code", "energy_above_hull_meV_per_atom": 19, "magnetic_order": "none"}, "notes_on_the_results": {"notes": ["The remaining notes are on the crystal's structure and ground state.", "The crystal lies 19 meV per atom above another structure of this formula, one built by analogy with a form of In₂TiF₆, in space group Fmmm."]}, "run_times": {"this_property": ["Our DFT code, r²SCAN single point with Bader charges (9 atoms, 384 k-points): 10 s on 4 vCPUs (AMD EPYC)."]}}